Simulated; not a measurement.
{"formula": "Fe2CoSi", "space_group": "F-43m", "property": "relaxed structure and ground state", "method": {"name": "optB88-vdW", "program": "VASP 6.6.1", "in_general": "The crystal is relaxed with density functional theory in VASP, a plane-wave PAW code, using optB88-vdW, a nonlocal van der Waals functional, with spin. DFT starts from a learned potential's guess (PET-MAD or PET-OMat) where that lies near the starting structure, and from the starting structure too where the guess goes far. A few collinear magnetic orders are tried wherever a moment survives, and the relaxation keeps the starting symmetry unless such an order lowers it. All this is at 0 K, for perfectly ordered crystals, without zero-point energy, spin–orbit coupling or a Hubbard U. VASP gives the energies, forces and stresses, and our own optimiser moves the atoms and the cell, with the stress corrected for the finite cutoff.", "caveats": ["This functional's exchange is a GGA's, which makes a magnetic insulator's gap far too narrow, or closes it. In our test rev-vdW-DF2 gave NiCl₂ 1.0 eV, where HSE06 gave 4.2."]}, "notes": ["This functional's exchange is a GGA's, which makes a magnetic insulator's gap far too narrow, or closes it. In our test rev-vdW-DF2 gave NiCl₂ 1.0 eV, where HSE06 gave 4.2."], "structure": {"cell": {"a": 5.601}, "sites": [["Fe", "4a", 0, 0, 0], ["Fe", "4c", 0.25, 0.25, 0.25], ["Co", "4b", 0.5, 0.5, 0.5], ["Si", "4d", 0.75, 0.75, 0.75]], "relaxed_in": "optB88-vdW", "starting_structure": "a calculated one from the Materials Project", "before_relaxation": {"space_group": "F-43m", "cell": {"a": 5.559}, "sites": [["Fe", "4a", 0, 0, 0], ["Fe", "4c", 0.25, 0.25, 0.25], ["Co", "4b", 0.5, 0.5, 0.5], ["Si", "4d", 0.75, 0.75, 0.75]]}}, "values": {"volume_Å3_per_atom": 10.98, "density_g_per_cm3": 7.51, "formation_energy_eV_per_atom": -0.299, "band_gap_eV": 0.0, "magnetic_order": "ferromagnetic", "net_spin_moment_μB_per_formula_unit": 4.95, "largest_atomic_spin_moment_μB": 2.63}, "notes_on_the_results": {"notes": ["Relaxed Fe₂CoSi: space group F-43m, 4 atoms in the primitive cell, 10.98 Å³ per atom, 7.51 g/cm³", "Neighbours: Fe1 has 4 Si at 2.43 Å, 4 Fe at 2.43 Å and 6 Co at 2.80 Å. Fe2 has 4 Co at 2.43 Å, 4 Fe at 2.43 Å and 6 Si at 2.80 Å. Co has 10 Fe (4 at 2.43 and 6 at 2.80 Å) and 4 Si at 2.43 Å. Si has 10 Fe (4 at 2.43 and 6 at 2.80 Å) and 4 Co at 2.43 Å. The shortest Co–Co distance is 3.96 Å and Si–Si 3.96 Å.", "Formation energy: −0.299 eV per atom, from ferromagnetic bcc Fe (space group Im-3m), ferromagnetic hcp Co (space group P6_3/mmc) and Si (space group Fd-3m).", "Magnetism: ferromagnetic, with a net moment of 4.95 μB per formula unit (μ₀M = 1.312 T). The moments within atomic spheres, whose radii are about 0.4 of each atom's shortest bond and so grow with it, are Fe1 1.39, Fe2 2.63, Co 1.04, Si −0.04 μB.", "This is the lowest state found from 17 collinear starts. On the structure relaxed from parallel spins, rougher runs with fewer k-points give the states these energies in meV per Fe or Co atom, by the share of pairs that are opposed: parallel, 0; 1/4 of Fe1–Fe2 at 2.43 Å and 1/3 of Co–Fe1 at 2.80 Å, +99; 1/4 of Fe1–Fe2 at 2.43 Å and half of Co–Fe1 at 2.80 Å (0.7 μB on Co), +117. With each relaxed and with the full k-points, the best other state of short period lies 116 meV per Fe or Co atom higher. An order that turns over less often, as with two layers up and two down, or unevenly, as with one spin in four, lies closer to parallel spins, at +99 meV per Fe or Co atom in the rougher runs, but isn't counted as the best other state. The list leaves out further states, from +145 up.", "Band gap (optB88-vdW): none, so it is a metal. The density of states at the Fermi level, averaged over about 0.1 eV, is 0.35 per eV per atom. Its spin polarisation is 69%, in favour of the majority spin."]}, "run_times": {"this_calculation": ["The learned potential PET-OMat, first guess at the structure, which DFT may not use (4 atoms): 11 s on 4 vCPUs (AMD EPYC).", "VASP, optB88-vdW single point, 19 runs: from 16 s (4 atoms, 5×5×5 k-mesh, spin-polarised, light settings) to 23 min (8 atoms, 256 k-points, spin-polarised, light settings) on 16 vCPUs, summing to 74 min.", "VASP, optB88-vdW single point (16 atoms, 128 k-points, spin-polarised, light settings): 6.4 min on 32 vCPUs (AMD EPYC).", "The learned potential PET-OMat, finite-difference Hessian to precondition DFT's relaxation, 4 runs: from 8 s (8 atoms) to 13 s (4 atoms) on 4 vCPUs, summing to 44 s.", "VASP, optB88-vdW relaxation, 4 runs (spin-polarised): from 50 s (4 atoms, 432 k-points, 2 steps) to 7.5 min (8 atoms, 256 k-points, 4 steps) on 16 vCPUs, summing to 19 min.", "VASP, optB88-vdW single point with band energies (4 atoms, 14×14×14 k-mesh, bands at 96 k-points, spin-polarised): 90 s on 16 vCPUs (AMD EPYC).", "Together these used 29 vCPU-hours."]}}